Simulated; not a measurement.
{"formula": "Zn3P2S8", "space_group": "P-4n2", "property": "relaxed structure and ground state", "method": {"name": "r²SCAN+D4", "program": "dft", "in_general": "The crystal is relaxed with density functional theory in a plane-wave PAW code, using r²SCAN+D4, with spin. That is r²SCAN, a meta-GGA functional, with the D4 correction for dispersion forces. DFT starts from a learned potential's guess (PET-MAD or PET-OMat) where that lies near the starting structure, and from the starting structure too where the guess goes far. A few collinear magnetic orders are tried wherever a moment survives, and the relaxation keeps the starting symmetry unless such an order lowers it. All this is at 0 K, for perfectly ordered crystals, without zero-point energy, spin–orbit coupling or a Hubbard U. D4 adds an attraction between pairs of atoms, whose strength goes by their elements, their numbers of neighbours and their estimated charges, and a term for triples. For many elements the pairs' strength can change abruptly with the number of neighbours, which put steps of up to 40 meV per atom in the energies of their measured crystals as we scaled the cells. Such steps turned up with Be, Na, Mg, K, Ca, Cr, Mn, Fe, Co, Ni, Rb, Sr, Tc, Ru, Pd, In, Sn, Cs, Ba, Eu, Re, Os, Tl and Pb, though seldom with some of them. Smaller ones, of up to about 7 meV per atom, also turned up with some of the other elements, most often Mo and W."}, "structure": {"cell": {"a": 7.762, "c": 9.077}, "sites": [["Zn", "2a", 0, 0, 0], ["Zn", "4h", 0, 0.5, 0.0158], ["P", "4f", 0.2428, 0.2572, 0.25], ["S", "8i", 0.0207, 0.748, 0.8615], ["S", "8i", 0.0298, 0.2353, 0.3746]], "relaxed_in": "r²SCAN+D4", "starting_structure": "a measured one from the Crystallography Open Database", "before_relaxation": {"space_group": "P-4n2", "cell": {"a": 7.823, "c": 9.053}, "sites": [["Zn", "2a", 0, 0, 0], ["Zn", "4h", 0, 0.5, 0.0191], ["P", "4f", 0.2446, 0.2554, 0.25], ["S", "8i", 0.0216, 0.747, 0.8615], ["S", "8i", 0.0325, 0.234, 0.374]]}}, "values": {"volume_Å3_per_atom": 21.03, "density_g_per_cm3": 3.12, "formation_energy_eV_per_atom": -0.588, "band_gap_eV": 2.68, "least_direct_gap_eV": 2.68, "magnetic_order": "none"}, "measured": ["Measured at an unlisted temperature: a = 7.823 Å and c = 9.053 Å (Jörgens et al., Zeitschrift für anorganische und allgemeine Chemie 628, 1765, 2002; COD 1531661). The relaxed volume is 1.3% smaller. In the measured cell, the relaxed fractional coordinates put every atom within 0.03 Å of its measured place."], "notes_on_the_results": {"notes": ["Relaxed Zn₃P₂S₈: space group P-4n2, 26 atoms in the primitive cell, 21.03 Å³ per atom, 3.12 g/cm³", "Neighbours: Zn1 has 4 S at 2.33 Å [ZnS₄ tetrahedron, angles 107 to 115°]. Zn2 has 4 S (2 at 2.29 and 2 at 2.39 Å) [ZnS₄ tetrahedron, angles 104 to 129°]. P has 4 S (2 at 2.01 and 2 at 2.10 Å). S1 has 1 P at 2.10 Å and 2 Zn at 2.33 and 2.39 Å. S2 has 1 P at 2.01 Å and 1 Zn at 2.29 Å (P–S–Zn 105°). The shortest Zn–Zn distance is 3.88 Å.", "Formation energy: −0.588 eV per atom, from hcp Zn (space group P6_3/mmc), black P (space group Cmce; measured enthalpies usually start from red P or else from white P, which lies higher) and orthorhombic S₈ (space group Fddd).", "Magnetism: no moments survive from a start with parallel spins.", "Band gap (r²SCAN+D4): 2.68 eV, direct, at Γ."]}, "run_times": {"this_calculation": ["The learned potential PET-MAD, first guess at the structure, which DFT may not use (26 atoms): 10 s on 4 vCPUs (AMD EPYC).", "r²SCAN+D4 single point, 2 runs (26 atoms): 20 s (72 k-points) and 28 s (3×3×3 k-mesh, spin-polarised) on 4 vCPUs (AMD EPYC).", "r²SCAN+D4 relaxation (26 atoms, 3×3×3 k-mesh, 7 steps): 9 s on 16 vCPUs (AMD EPYC).", "r²SCAN+D4 single point with band energies (26 atoms, 3×3×3 k-mesh, bands at 29 k-points): 13 s on 16 vCPUs (AMD EPYC).", "r²SCAN+D4 single point with band energies (26 atoms, 3×3×3 k-mesh, bands at 3 k-points): 11 s on 4 vCPUs (AMD EPYC).", "Together these used 10 vCPU-minutes."]}}